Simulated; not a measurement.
{"formula": "Ca5PaN5", "space_group": "C2/m", "property": "effective masses", "method": {"name": "r²SCAN without spin–orbit coupling or phonons, as the bare bands' conductivity masses, averaged over each edge's carriers at 300 K", "program": "The DFT code and BoltzTraP2 26.3.1", "known_error": "We have no test on f bands, whose masses depend strongly on the functional."}, "notes": ["A carrier's mass is the harmonic mean over directions.", "The distance to the next band is the least at one k-point, among the states within 0.1 eV of the edge.", "Values are capped at 50 mₑ. A heavier mass is only rough, and the interpolation's noise can make it far too light.", "In reality an actinide's 5f bands are much changed by spin–orbit coupling and by correlation, which are left out, so the figures for any edge that is made of them are only a rough guide.", "Coordinates of k are in the reciprocal axes of the conventional cell.", "The remaining notes are on the crystal's structure and ground state.", "Few compounds of Pa have been made, so a missing competing phase is likelier than usual.", "With spin–orbit coupling a gap in r²SCAN is usually too narrow, so it needn't be nearer the real one than the gap without."], "caution": "Some of these results are doubtful; see the notes after them.", "structure": {"cell": {"a": 11.351, "b": 4.898, "c": 6.973, "beta": 108.49}, "sites": [["Ca", "2a", 0, 0, 0], ["Ca", "4i", 0.3084, 0, 0.1728], ["Ca", "4i", 0.3224, 0, 0.6429], ["Pa", "2c", 0, 0, 0.5], ["N", "2d", 0, 0.5, 0.5], ["N", "4i", 0.1472, 0, 0.3342], ["N", "4i", 0.1556, 0, 0.8152]], "relaxed_in": "r²SCAN", "starting_structure": "a calculated one from the Alexandria database"}, "values": {"electron_mass_mₑ": 0.49, "electron_masses_by_direction_mₑ": {"at 15° from [101]": 0.45, "at 13° from [10−1]": 0.46, "along b": 0.6}, "electron_density_of_states_mass_mₑ": 0.45, "effective_density_of_conduction_states_at_300_K_per_cm3": 7.6e+18, "conduction_bottom_at": "Γ", "distance_to_the_next_conduction_band_eV": 1.85, "hole_mass_mₑ": 0.79, "hole_masses_by_direction_mₑ": {"along b": 0.26, "across that direction": "over 50"}, "hole_density_of_states_mass_mₑ": 5.9, "effective_density_of_valence_states_at_300_K_per_cm3": 3.6e+20, "valence_top_at": "zone-boundary point k = (1, 0, 0)", "distance_to_the_next_valence_band_eV": 0.06}, "ground_state": {"method": "r²SCAN", "program": "dft", "energy_above_hull_meV_per_atom": 33, "magnetic_order": "none"}, "notes_on_the_results": {"notes": ["Holes, whose edge lies at the zone-boundary point k = (1, 0, 0): 0.26 mₑ along b and over 84 across that direction, with a harmonic mean of 0.79. Their density-of-states mass, with all bands and valleys, is 5.92 mₑ. At the edge's own wavevector, the next band lies 0.30 eV lower. Among the states within 0.1 eV of the edge, that vertical distance falls to about 0.06 eV.", "The gap of these bands, 0.17 eV, is well under HSE06's with spin–orbit coupling, 0.61, so a light band's mass is probably too light.", "The remaining notes are on the crystal's structure and ground state.", "In r²SCAN, a gap as narrow as this crystal's is often half the real one, or less.", "Spin–orbit coupling takes the ground state's density of states at the Fermi level from 0.00 to 0.04 per eV per atom."]}, "run_times": {"this_property": ["r²SCAN single point with band energies, 5 runs (11 atoms, 135 k-points): from 10 s (bands at 86 k-points) to 14 s (bands at 320 k-points) on 16 vCPUs (Intel Xeon), summing to 58 s.", "BoltzTraP2, band interpolation and Boltzmann transport (11 atoms, 4 bands, 592 irreducible k-points): 5 s on 4 vCPUs (AMD EPYC).", "Together these used 16 vCPU-minutes."]}}